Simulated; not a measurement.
{"formula": "NaEuGdH6", "space_group": "P3", "property": "orbital make-up of the electronic states", "method": {"name": "r²SCAN, with Löwdin's projections of the states", "program": "our DFT code", "known_error": "In our tests on 61 crystals, our DFT code and VASP agreed within 0.05 eV on a centre and 1 point on a share nine times in ten, but another choice of orbitals often changes a share by 10 to 60% of itself, and typically moves a centre by 0.1 eV, or by 0.3 for an early metal's d and 0.7 for a metal's p."}, "notes": ["Our DFT code projects the states on free atoms' orbitals, made orthogonal by Löwdin's method, and our own script averages over energy, so counts and shares are approximate.", "The remaining notes are on the crystal's structure and ground state.", "r²SCAN can make the volume of a compound of divalent Eu 5% too small.", "r²SCAN puts europium's filled 4f states too high, so the real gap may be much wider than r²SCAN's.", "r²SCAN can choose the wrong magnetic order, or give one to a crystal that really has none."], "caution": "The crystal's structure or ground state is in some doubt; see the notes after the results.", "values": {"filled_shells": null, "shares_of_the_band_edges_percent": null}, "structure": {"cell": {"a": 5.945, "c": 3.599}, "sites": [["Na", "1a", 0, 0, 0], ["Eu", "1b", "1/3", "2/3", 0.167], ["Gd", "1c", "2/3", "1/3", 0.6551], ["H", "3d", 0.0663, 0.687, 0.6645], ["H", "3d", 0.4183, 0.1042, 0.1548]], "relaxed_in": "r²SCAN", "starting_structure": "a calculated one, made by putting other elements into a structure from the Materials Project or the Crystallography Open Database and relaxing it with the learned potential PET-OMat"}, "ground_state": {"method": "r²SCAN", "program": "our DFT code", "energy_above_hull_meV_per_atom": 0, "magnetic_order": "ferromagnetic", "kind_of_order_is_decided_in_this_method": false}, "notes_on_the_results": {"notes": ["A run for this analysis departs from the ground state's: a moment differs by 13.20 μB. So one of the two isn't converged, or they are in different states. For that reason its figures, which follow, don't count as the crystal's values. Filled states per atom, of the shells that this analysis covers, with their centre, and in brackets their mean energies around the 10% and the 90% mark: Eu 5d, 1.5 electrons at −4.14 eV (−5.23 to −2.62); Eu 4f, 6.9 electrons at −0.11 eV (−0.19 to −0.02); Gd 5d, 1.9 electrons at −4.07 eV (−4.96 to −3.23); Gd 4f, 7.0 electrons at −5.74 eV (−5.83 to −5.63); H 1s, 1.2 electrons at −4.26 eV (−5.85 to −3.40). Energies are from the valence-band top, and states are counted down to −12 eV, or −17 for Eu 5d and Gd 5d. A shell may have gaps between its marks, and a little weight in a distant band can pull either one far out. The d shells of Eu and Gd are wide enough to take in part of their neighbours' states, so their counts can be too high.", "A run for this analysis departs from the ground state's: a moment differs by 13.20 μB. So one of the two isn't converged, or they are in different states. For that reason its figures, which follow, don't count as the crystal's values. States within 0.3 eV of the valence-band top: 97% Eu 4f, 1% Eu 5d and 1% Gd 5d. The highest filled state itself is 99% Eu 4f. States within 0.3 eV of the conduction-band bottom: 49% Gd 5d, 32% Eu 5d, 4% Eu 4f, 3% Gd 4f, 1% H 1s and 10% in other orbitals. The lowest empty state itself is 56% Gd 5d, 35% Eu 5d, 1% H 1s, 1% Eu 4f and 8% in other orbitals. The analysis covers only Eu 5d, Eu 4f, Gd 5d, Gd 4f and H 1s, so any other shell, such as the s of Na, Eu and Gd, counts among the other orbitals, however large its part. The other spin's edge lies 2.98 eV below the top and 0.35 eV above the bottom. The top and the bottom have the same spin.", "The remaining notes are on the crystal's structure and ground state.", "The magnetic order is undecided, since the lowest states are too close to rank with confidence.", "The gap depends on the order: in r²SCAN and on the same k-points, another state, with a net moment of 7.0 μB per formula unit, has a gap that is 0.06 eV wider."]}, "run_times": {"this_property": ["Our DFT code, r²SCAN single point with density of states, 3 runs (9 atoms, 1,936-point k-mesh for the density of states, spin-polarised): from 2.8 min (288 k-points) to 12 min (768 k-points) on 16 vCPUs, summing to 20 min."]}}